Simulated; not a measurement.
{"formula": "Ac3Si2S8I", "space_group": "C2/c", "property": "point defect", "of": {"defect": "Al on Si's site"}, "method": {"name": "r²SCAN+rVV10 supercell at one k-point, searched from several starting structures in PBEsol, corrected for its size, and set against HSE06's band edges", "program": "VASP 6.6.1, with our DFT code for the band edges and the permittivity, and pydefect 0.10.1 for the correction", "known_error": "Twenty-four acceptors' levels were 0.26 eV from measured ones on average, and mostly too deep; formation energies were 0.5 eV off for Schottky and Frenkel pairs, nearly all in halides, and a like calculation of neutral oxygen vacancies was 0.8 eV off."}, "notes": ["Charges from +1 to −1 were calculated, in a supercell of 84 atoms whose images lie 11.1 Å apart. There, at one mean-value k-point, away from Γ, VASP relaxed nine defect structures with PBEsol, and then, with r²SCAN+rVV10, the best at each charge that the defect held. A relaxation stops, often at its first step in the second functional, once it is predicted to gain under 4 meV more in the first or 8 meV in the second, and that gain is counted. One that runs out of steps may have up to 50 meV left. The size correction (after Kumagai and Oba) uses a static permittivity of 10.8 to 12.1 by axis.", "This Al has no valence electron left to give once the defect's charge is −1, so at +1 the further holes are on the host's atoms. Only the nearest neighbours are listed, so longer bonds may be left out. HSE06 often makes so wide a gap too narrow, by a few tenths of an eV or, in the widest, by over 2 eV, so levels may lie further from one edge or both than is given, and one just inside the true gap may be missed. The edges' error also passes into the formation energies of charged states, and of those with a shallow or localised carrier.", "The remaining notes are on the crystal's structure and ground state.", "The gap in r²SCAN+rVV10 is typically 20 to 30% too narrow, by our tests."], "caution": "Some of these results are doubtful; see the notes after them.", "structure": {"cell": {"a": 16.533, "b": 8.113, "c": 11.149, "beta": 98.15}, "sites": [["Ac", "4e", 0, 0.0891, 0.25], ["Ac", "8f", 0.1953, 0.3831, 0.6782], ["Si", "8f", 0.1599, 0.0374, 0.0304], ["S", "8f", 0.0702, 0.1467, 0.5416], ["S", "8f", 0.1457, 0.2379, 0.1461], ["S", "8f", 0.1515, 0.1042, 0.8459], ["S", "8f", 0.2223, 0.4313, 0.4146], ["I", "4e", 0, 0.5155, 0.25]], "relaxed_in": "r²SCAN+rVV10", "starting_structure": "a guess, made by putting other elements into another crystal's structure, and relaxing or resizing it with learned potentials"}, "values": {"host_band_gap_eV": 4.01, "stable_charges": [1, -1], "further_charges_may_be_stable": true, "transition_levels": [{"charges": "+1/-1", "above_valence_band_eV": 0.86, "below_conduction_band_eV": 3.14}], "formation_energy_with_fermi_level_at_valence_band_top_eV": {"+1": 0.14, "-1": 1.87}, "formation_energy_with_fermi_level_in_mid_gap_eV": -0.13, "growth_for_these_energies": {"favours_the_defect": "most", "chemical_potentials_from_elements_at_0_K_eV": {"Al": -2.87, "Si": -2.2}, "in_equilibrium_with": ["I₂ gas at 1000 K and 1 bar", "solid Al₂S₃ from the Materials Project", "solid Ac₉Al₅S₂₁ (structure by analogy)", "solid Ac₂SiS₅ (structure by analogy)"]}}, "ground_state": {"method": "r²SCAN+rVV10", "program": "our DFT code", "energy_above_hull_meV_per_atom": 0, "magnetic_order": "none"}, "notes_on_the_results": {"notes": ["Aligned by the mean electrostatic potential, HSE06's valence-band top lies 0.41 eV below r²SCAN+rVV10's, and its conduction-band bottom 0.14 eV above r²SCAN+rVV10's, whose gap is 3.46 eV with the supercell's settings. These values leave out spin–orbit coupling, which narrows the ground state's gap by 0.08 eV. Unless it is said below, a deep level stays put while those edges move, so its depth changes by that edge's shift.", "The level (+1/−1) takes more than one electron at once, but there the charge 0 lies 0.03 eV higher with its hole self-trapped (and its self-interaction taken out), so near that a negative U isn't shown.", "At a charge of −1, it has 4 S at 2.22 to 2.25 Å, where Si had 4 S at 2.11 to 2.14 Å. At a charge of +1, it has 4 S at 2.17 to 2.37 Å, where Si had 4 S at 2.11 to 2.14 Å, and lies 0.3 Å off the site, and two S have formed a bond of 2.10 Å.", "The following capture's numbers are only for information, and aren't settled, since one of its two states is never stable. At a charge of 0 the defect can capture an electron from the conduction-band bottom, which frees 3.17 eV. The atoms then move, by 5.0 amu^½ Å in mass-weighted distance, and give 0.93 eV to phonons, so the emission peaks at 2.24 eV. Of that relaxation, 0.15 eV is the correction for the cell's size, mostly for the ions' polarisation beyond it. The motion and its forces are only those within the cell. By the forces that set off that motion, the phonons' mean energy is 33 meV, and so the Huang–Rhys factor is 28. That makes the band 0.41 eV wide at half its height in the cold, and 0.55 eV at 300 K. The two states' parabolas cross 1.4 eV up, which is the classical barrier to capture without light. Any error in HSE06's gap passes into these energies. This capture is at the level (0/−1), 0.83 eV above the valence-band top and 3.17 eV below the conduction-band bottom. That isn't among the levels above, since the state at a charge of 0 misses being stable by 0.03 eV where it comes nearest. In that state the hole traps itself. It is shared by two S, which close from 3.38 to 2.85 Å and hold 46% and 32% of its orbital.", "With the Fermi level at the valence-band top, the formation energy is 1.04 eV at a charge of 0. By these runs that charge is never stable.", "I₂ is taken as no richer than at 1000 K and 1 bar, and all else is at 0 K. With the Fermi level less than 2.14 eV below the conduction-band bottom its energy is below zero, so it would form until it had pushed the Fermi level back."]}, "run_times": {"this_property": ["Our DFT code, r²SCAN single point (28 atoms, 18 k-points): 1.7 min on 4 vCPUs (Intel Xeon).", "Our DFT code, r²SCAN single point (28 atoms, 64 k-points): 20 s on 16 vCPUs (AMD EPYC).", "Our DFT code, r²SCAN single point with band energies, 4 runs (28 atoms): from 19 s (18 k-points, bands at 24 k-points) to 1.9 min (18 k-points, bands at 50 k-points) on 16 vCPUs, summing to 3.4 min.", "Our DFT code, HSE06 single point with band energies (28 atoms, 9 k-points, bands at 1 k-point): 5.7 min on 32 vCPUs (Intel Xeon).", "Our DFT code, r²SCAN DFPT Γ-point phonons, permittivity and Born charges with their ground state (28 atoms, 18 k-points, 144-point k-mesh for the field's response in a reduced basis): 85 min on 16 vCPUs (Intel Xeon).", "pydefect, finite-size charge corrections, 14 runs: 2 to 7 s each on 4 vCPUs, summing to 40 s.", "Its runs, timed or not, include those on the perfect crystal, and any on an element, but not those behind its hull of competing phases."]}}